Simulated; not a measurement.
{"step": "iPr-dad* → CH3CH(CH2)NCHCHNCH(CH3)CH3* + H*", "abbreviations": {"iPr-dad": "1,4-diisopropyl-1,4-diazabutadiene, C8H16N2"}, "face": "δ-Ni₂Si(100)", "about": "Part of a network of reactions for the thermal atomic layer deposition of Ni2Si on itself. The slab was cut from the crystal at rev-vdW-DF2's lattice (a = 5.016, b = 3.715, c = 7.040 Å), and is 6.9 Å thick, with its lowest 44% of atoms held and Ni outermost. In rev-vdW-DF2 it had the lowest surface energy, by only 1 to 3%, of 57 endings of 9 low-index faces that aren't polar, each in its smallest cell, at chemical potentials midway between those of the film's equilibria with its two neighbouring solids. In rev-vdW-DF2's tests of this slab with Cl, CO and an adatom, a finer k-mesh than the energies' moved an energy of adsorption by up to 0.007 eV (0.5%), a wider cell (where the site was the same) by 0.009 eV (0.7%), and more held layers by 0.07 eV (5.0%), where the percentages are of those energies' mean size. The film is taken to be this form of the crystal, though it may grow in another, or be amorphous.", "method": "Plane-wave PAW DFT in our DFT code. rev-vdW-DF2 made the structures and vibrations, from starts that learned potentials proposed, and r²SCAN+rVV10, optB88-vdW and RPBE are single points on those structures. optB88-vdW is close kin to rev-vdW-DF2, so their agreement shows little, and RPBE has no dispersion, so it binds large fragments too weakly. A star marks what is adsorbed. Each fragment is alone in its cell on a clean face, where a film that grows is crowded and rough. Energies are electronic, with no zero-point energy unless they say so. The slab is Ni72Si36, with its lowest 48 atoms held, in a cell of 1.57 nm² by 25 Å, with a dipole correction. Its k-mesh is 2×2 shifted for structures and 2×2 shifted for energies, which are extrapolated from a Gaussian smearing of 0.2 eV. Each energy had a search for lower electronic states. rev-vdW-DF2's also tested for a magnet, and the other methods have spin only where it found one. Wavenumbers are with the slab held still, so by the reduced mass the stretch of a bond to one of its atoms is too low, by up to about half where that atom is much the lighter. Reactants and products are each at their lowest found, and apart, from runs that aren't among those timed here. Free molecules and solids were relaxed in rev-vdW-DF2 too, in cells and meshes of their own, and each method has one cutoff for them and the slab. Atoms count as bonded within 1.22 times the sum of their covalent radii plus 0.1 Å, and hollows of different stacking aren't told apart.", "search": "The learned potential PET-MAD began 18 scans and 40 guesses with the bonds half made, and refined the lowest, which it also tried at 24 other places. Another learned potential climbed from 32 copies of the lowest tops. DFT tried 4 of the lowest paths, and a lower one may exist. Moves between sites and conformers are taken to be faster than the step. One calculator jumped between all these structures, which is the likely cause of any warning on its trajectory's energy.", "known_errors": ["Against 15 barriers of small molecules on Ru, Rh, Ir and NiAl, derived from measurements (three are those of functionals that match molecular beams, one of them RPBE), the mean absolute error was 0.41 eV (46% of the mean size) in rev-vdW-DF2, 0.50 (55%) in r²SCAN+rVV10, 0.35 (39%) in optB88-vdW and 0.16 (18%) in RPBE. On average rev-vdW-DF2 put the 7 from the gas 0.56 eV (77%) too low, the 5 splittings on the surface 0.29 eV (31%) too low and the 3 recombinations 0.28 eV (22%) too high. In rev-vdW-DF2, 29 differences between them of over 0.2 eV (0.87 on average) were 58% off, and 86% had the right sign. So rev-vdW-DF2 missed our pass mark (0.2 eV and 25%, with differences under 50% off and 85% right in sign). RPBE met it. Trends between faces are barely tested. No measured case had a halogen, a precursor or a large ligand, or was on Mo or a silicide.", "A random 162 steps were searched again on PET-MAD alone, about three times as hard and from another seed. In rev-vdW-DF2 its top was over 0.1 eV lower (about 14% of a typical barrier) in 24, and that much higher in 11. Only 10 of the lower ones were converged saddles that lead to the products, and those were at most 0.5 eV lower.", "As a test of the program alone, VASP made r²SCAN+rVV10 single points on the same structures for 1099 steps of smaller fragments without spin. Its barriers differed from our DFT code's by a mean 0.004 eV (0.6% of their mean size), and by at most 0.03."], "outcome": "The top is a saddle that was converged on DFT's forces, with a negative curvature along its mode. DFT relaxations from its two sides gave the structures before and after it. Those could stop at 0.05 eV/Å, so either may be a shelf and no true minimum.", "top_above_the_reactants_eV": {"rev-vdW-DF2": 1.18, "r²SCAN+rVV10": 1.36, "optB88-vdW": 1.15, "RPBE": 1.18, "range": "0.21 eV, 17% of their mean size (0.21 eV without RPBE)"}, "top_above_the_free_molecule_eV": {"rev-vdW-DF2": -1.5, "r²SCAN+rVV10": -1.76, "optB88-vdW": -1.48, "RPBE": 0.83, "range": "2.59 eV, 186% of their mean size (0.28 eV without RPBE)", "signs": "differ, but only by RPBE's"}, "reaction_energy_eV": {"rev-vdW-DF2": 0.76, "r²SCAN+rVV10": 0.81, "optB88-vdW": 0.74, "RPBE": 0.62, "range": "0.19 eV, 26% of their mean size (0.07 eV without RPBE)", "signs": "agree"}, "rates": {"about": "By transition-state theory, at kT/h over the highest in free energy of the top and the two sides, with no tunnelling, diffusion or count of equivalent paths. Where two fragments meet, a constant is per site, and is to be multiplied by both coverages. The adsorbate's atoms vibrate harmonically on a rigid slab, with imaginary modes and those under 50 cm⁻¹ raised to that, which understates the entropy of what is loosely bound.", "°C": [200, 300, 400], "forward": {"rev-vdW-DF2_zero_point_change_to_the_top_eV": -0.13, "rev-vdW-DF2_prefactor_over_the_top_at_300_°C_per_s": "1.1e+12", "log10_rate_constant_per_s": {"rev-vdW-DF2": [0.9, 2.9, 4.3], "r²SCAN+rVV10": [-1.0, 1.3, 2.9], "optB88-vdW": [1.2, 3.1, 4.5], "RPBE": [0.9, 2.9, 4.3], "range": [2.2, 1.8, 1.6], "range_without_RPBE": [2.2, 1.8, 1.6]}}, "backward": {"rev-vdW-DF2_zero_point_change_to_the_top_eV": 0.03, "rev-vdW-DF2_prefactor_over_the_top_at_300_°C_per_s": "1.7e+12", "log10_rate_constant_per_s": {"rev-vdW-DF2": [7.6, 8.4, 8.9], "r²SCAN+rVV10": [6.1, 7.2, 7.9], "optB88-vdW": [7.6, 8.4, 9.0], "RPBE": [6.1, 7.1, 7.9], "range": [1.5, 1.3, 1.1], "range_without_RPBE": [1.5, 1.2, 1.1]}}, "from_the_gas": {"about": "Of an ideal gas that is trapped at every collision, and then either leaves or takes this step, on 15 sites a nm².", "collisions_per_site_and_s_at_10_Pa": [6800.0, 6200.0, 5700.0], "log10_chance_per_collision": {"rev-vdW-DF2": [0.0, 0.0, 0.0], "r²SCAN+rVV10": [0.0, 0.0, 0.0], "optB88-vdW": [0.0, 0.0, 0.0], "RPBE": [-15.9, -14.5, -13.4], "range": [15.9, 14.5, 13.4], "range_without_RPBE": [0.0, 0.0, 0.0]}}}, "in_rev-vdW-DF2": {"apart": {"iPr-dad*": "N to 1 Ni and 1 Si (×2); C to 1 Ni (×2)", "CH3CH(CH2)NCHCHNCH(CH3)CH3*": "C to 1 Si; N to 1 Ni (×2); C to 1 Ni", "H*": "H to 2 Ni"}, "along_the_path": {"before": {"eV_against_the_top_on_the_structures_mesh": -1.02, "parting_C1–H2_Å": 1.1, "bonded": "N to 1 Ni and 1 Si; C to 1 Ni; N to 1 Ni"}, "top": {"eV_against_the_top_on_the_structures_mesh": 0.0, "parting_C1–H2_Å": 1.66, "bonded": "C to 1 Ni (×2); H to 2 Ni; N to 1 Ni and 1 Si; N to 1 Ni"}, "after": {"eV_against_the_top_on_the_structures_mesh": -0.19, "parting_C1–H2_Å": 2.38, "bonded": "C to 1 Ni (×2); H to 2 Ni and 1 Si; N to 1 Ni and 1 Si; N to 1 Ni"}}, "at_the_top": {"bonds_to_the_slab_Å": {"C1–Ni(s)": [2.09], "H2–Ni(s)": [1.54, 1.76], "N11–Si(s)": [1.85], "N11–Ni(s)": [2.02], "C12–Ni(s)": [2.0], "N16–Ni(s)": [1.96]}, "own_bonds_Å": {"C1–C5": 1.52, "C5–C7": 1.52, "C5–N11": 1.52, "N11–C12": 1.46, "C12–C14": 1.45, "C14–N16": 1.31, "N16–C17": 1.49, "C17–C19": 1.53, "C17–C23": 1.53}, "bader_charge_e": -1.08, "bader_charges_e": {"C1": -0.16, "C5": 0.3, "C7": 0.02, "N11": -1.28, "C12": 0.17, "C14": 0.58, "N16": -1.1, "C17": 0.33, "C19": 0.02, "C23": 0.01}, "work_function_eV": {"clean": 4.96, "with_it": 4.16}, "d_band_centre_of_the_bonded_atoms_when_clean_eV": -1.49, "largest_move_of_a_slab_atom_Å": 0.5, "wavenumbers_cm-1": "637i 37 79 93 108 143 154 174 225 241 249 267 270 279 305 318 337 402 459 473 488 507 530 576 587 689 773 791 829 871 890 898 907 924 929 943 983 1049 1079 1099 1104 1114 1128 1167 1171 1296 1301 1309 1317 1325 1342 1349 1360 1369 1402 1420 1425 1437 1438 1439 1444 1522 1662 2898 2915 2924 2934 2936 2941 2948 2962 2986 2988 2991 3004 3008 3013 3014", "structure_Å": "C1 0.00 0.00 1.79; H2 -0.24 -1.40 0.93; H3 0.93 0.55 1.97; H4 -0.07 -0.79 2.56; C5 -1.21 0.91 1.80; H6 -0.93 1.84 1.27; C7 -1.65 1.31 3.21; H8 -2.52 1.99 3.17; H9 -0.83 1.83 3.71; H10 -1.92 0.43 3.82; N11 -2.36 0.34 1.00; C12 -3.40 -0.43 1.68; H13 -4.02 0.18 2.35; C14 -3.05 -1.69 2.30; H15 -3.64 -1.92 3.20; N16 -2.14 -2.57 1.95; C17 -1.91 -3.67 2.94; H18 -2.23 -3.27 3.92; C19 -0.42 -3.99 3.03; H20 -0.05 -4.39 2.08; H21 0.17 -3.10 3.29; H22 -0.25 -4.75 3.81; C23 -2.74 -4.91 2.63; H24 -2.69 -5.61 3.48; H25 -2.37 -5.44 1.74; H26 -3.80 -4.65 2.46; Ni(s) 0.25 -0.50 -0.23; Ni(s) -1.27 -2.62 0.20; Si(s) -2.06 -0.50 -0.63; Ni(s) -3.11 1.56 -0.42; Ni(s) -4.56 -0.60 0.07"}}, "notes": ["Whatever has over nine atoms other than H is in a wider cell than the rest. Each energy is taken against its own cell's clean slab.", "No barrier was sought between the gas and its adsorbed state."], "run_times": ["a search for a fragment's poses with the learned potential PET-MAD (134 atoms): 1,245 s on 16 vCPUs (AMD EPYC).", "a search for a step's saddles with the learned potential PET-MAD (134 atoms): 2,516 s on 16 vCPUs (Intel Xeon).", "rev-vdW-DF2 search for a saddle and its ends in our DFT code, with the learned potential PET-MAD choosing the steps, 2 runs (134 atoms): 944 to 5,836 s each on 16 vCPUs (AMD EPYC, Intel Xeon).", "rev-vdW-DF2 relaxation of a slab in our DFT code (108 atoms): 70 s on 16 vCPUs (AMD EPYC).", "rev-vdW-DF2 single point on a slab in our DFT code, with a search for lower electronic states, 3 runs (108 to 134 atoms): 65 to 739 s each on 16 vCPUs (AMD EPYC).", "r²SCAN+rVV10 single point on a slab in our DFT code, with a search for lower electronic states, 2 runs (108 to 134 atoms): 246 to 272 s each on 16 vCPUs (AMD EPYC).", "optB88-vdW single point on a slab in our DFT code, with a search for lower electronic states, 2 runs (108 to 134 atoms): 76 to 110 s each on 16 vCPUs (AMD EPYC, Intel Xeon).", "RPBE single point on a slab in our DFT code, with a search for lower electronic states, 2 runs (108 to 134 atoms): 70 to 159 s each on 16 vCPUs (AMD EPYC, Intel Xeon).", "searches for saddles and their ends with a learned potential, and not DFT (134 atoms): 18 s on one shared H100.", "rev-vdW-DF2 force constants of an adsorbate by finite differences in our DFT code, 5 runs (134 atoms): 973 to 3,565 s each on 16 vCPUs (AMD EPYC, Intel Xeon)."]}